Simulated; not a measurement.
{"formula": "Ba2MgSnS5", "space_group": "Cmc2_1", "property": "lattice thermal conductivity", "of": {"temperature_K": 300}, "method": {"name": "the phonons' Boltzmann equation with three-phonon, four-phonon and isotope scattering, and wave-like tunnelling between branches, on forces from r²SCAN+rVV10", "program": "The DFT code, phono3py 4.13 and FourPhonon 1.3, with our own scripts for the force constants", "known_error": "In our test of r²SCAN near 300 K on 7 crystals with such strongly damped phonons, it was typically a factor of 1.4 from the measured value, and mostly too low."}, "notes": ["The crystal is taken as perfectly ordered, and any mixing of its elements on one kind of site, as in a solid solution, would usually lower the conductivity, and greatly if their masses differ widely.", "The conductivity is a mean over directions, for the perfect lattice as it is at 0 K, whether or not that survives to this temperature.", "The force constants were fitted to the forces in 78 randomly displaced supercells, with Born charges found by perturbation theory with r²SCAN.", "The strongest bonds set the cubic forces' share, which says little of a loosely held atom.", "The carriers' medians are weighted by the heat that each mode carries, and that of the free path needn't be the product of the other two. These medians follow whichever modes still carry the heat, so more scattering can raise them.", "The carriers' speed along a direction is only its part that way, and the figures that name no direction are of the mean.", "Branches are counted from the lowest at each wavevector.", "The phonons' mesh has 390 wavevectors, and a listed mode's share of the heat is that of all its equivalent wavevectors together. The modes nearest Γ also stand for the longer waves that the mesh misses, so their shares, and those of the lowest frequencies, depend on the mesh.", "Tunnelling between branches is in the conductivity, and is left out of the shares of the heat and of the medians.", "An element's sites are numbered in the order in which the structure lists them.", "Wavevectors q are in the reciprocal axes of the conventional cell.", "The values leave out spin–orbit coupling."], "caution": "Some of these results are doubtful; see the notes after them.", "structure": {"cell": {"a": 3.997, "b": 18.593, "c": 12.55}, "sites": [["Ba", "4a", 0, 0.1267, 0], ["Ba", "4a", 0, 0.133, 0.3701], ["Mg", "4a", 0, 0.2245, 0.65], ["Sn", "4a", 0, 0.4377, 0.2373], ["S", "4a", 0, 0.0397, 0.6259], ["S", "4a", 0, 0.2941, 0.0266], ["S", "4a", 0, 0.3156, 0.2979], ["S", "4a", 0, 0.3535, 0.6817], ["S", "4a", 0, 0.4984, 0.4029]], "relaxed_in": "r²SCAN+rVV10", "starting_structure": "a calculated one from the Alexandria database"}, "values": {"conductivity_W_per_m_K": 1.0, "conductivity_by_axis_W_per_m_K": {"a": 1.7, "b": 0.62, "c": 0.74}, "isotopically_pure_conductivity_W_per_m_K": 1.0, "conductivity_in_100_nm_grains_W_per_m_K": 0.87, "conductivity_by_axis_within_one_100_nm_grain_W_per_m_K": {"a": 1.5, "b": 0.47, "c": 0.6}, "frequency_below_which_heat_is_carried_in_100_nm_grains_cm-1": {"50%": 51, "90%": 165}, "percent_of_heat_by_the_lowest_three_branches_in_100_nm_grains": 49, "lattice_thermal_diffusivity_mm2_per_s": 0.69, "isochoric_heat_capacity_MJ_per_m3_K": 1.48, "heat_carriers": {"median_free_path_nm": 8.4, "median_speed_km_per_s": 1.9, "median_lifetime_ps": 4.5, "percent_of_heat_capacity_that_carries_half_the_heat": 1.3}, "heat_carriers_along_the_best_direction": {"median_speed_km_per_s": 1.4, "median_lifetime_ps": 3.0, "percent_of_heat_capacity_that_carries_half_the_heat": 2.9}, "heat_carriers_along_the_worst_direction": {"median_speed_km_per_s": 1.9, "median_lifetime_ps": 13, "percent_of_heat_capacity_that_carries_half_the_heat": 0.07}, "frequency_below_which_heat_is_carried_cm-1": {"50%": 40, "90%": 148}, "percent_of_heat_by_frequency_cm-1": {"0 to 25": 30, "25 to 50": 29, "50 to 75": 14, "75 to 100": 12, "100 to 125": 4, "125 to 150": 2, "150 to 175": 2, "175 to 200": 1, "200 to 225": 1, "225 to 250": 1, "over 250": 5}, "percent_of_heat_by_branch": {"1": 24, "2": 14, "3": 18, "4": 2, "5": 3, "6": 2, "7 to 54": 35}, "modes_that_carry_the_most_heat": [{"branch": 3, "at": "q = (0, 1/3, 0)", "equivalent_wavevectors": 2, "frequency_cm-1": 20, "speed_km_per_s": 3.3, "lifetime_ps": 31, "percent_of_heat": 3.6}, {"branch": 3, "at": "q = (0, 0, 1/5)", "equivalent_wavevectors": 2, "frequency_cm-1": 22, "speed_km_per_s": 3.9, "lifetime_ps": 23, "percent_of_heat": 3.1}, {"branch": 3, "at": "q = (0, 1/3, 1/5)", "equivalent_wavevectors": 4, "frequency_cm-1": 31, "speed_km_per_s": 3.6, "lifetime_ps": 13, "percent_of_heat": 3.1}, {"branch": 3, "at": "q = (1/13, 0, 0)", "equivalent_wavevectors": 2, "frequency_cm-1": 30, "speed_km_per_s": 4.4, "lifetime_ps": 11, "percent_of_heat": 2.4}, {"branch": 1, "at": "q = (0, 1/3, 0)", "equivalent_wavevectors": 2, "frequency_cm-1": 13, "speed_km_per_s": 2.1, "lifetime_ps": 49, "percent_of_heat": 2.4}, {"branch": 1, "at": "q = (0, 0, 1/5)", "equivalent_wavevectors": 2, "frequency_cm-1": 12, "speed_km_per_s": 2.1, "lifetime_ps": 56, "percent_of_heat": 2.4}, {"branch": 1, "at": "q = (1/13, 0, 0)", "equivalent_wavevectors": 2, "frequency_cm-1": 16, "speed_km_per_s": 2.5, "lifetime_ps": 32, "percent_of_heat": 2.3}, {"branch": 2, "at": "q = (0, 1/3, 0)", "equivalent_wavevectors": 2, "frequency_cm-1": 15, "speed_km_per_s": 2.4, "lifetime_ps": 30, "percent_of_heat": 1.9}], "heat_capacity_weighted_anharmonic_linewidth_percent_of_frequency": 4.2, "cubic_forces_at_classical_thermal_displacements_percent_of_harmonic": 20, "four_phonon_percent_of_heat_carrying_phonons_scattering": 14, "tunnelling_percent_of_conductivity": 18}, "ground_state": {"method": "r²SCAN+rVV10", "program": "dft", "energy_above_hull_meV_per_atom": 72, "magnetic_order": "none"}, "notes_on_the_results": {"notes": ["The conductivity would be 17% higher without four-phonon scattering, and 3% lower in the relaxation-time approximation.", "Our own correction for the longest sound waves, which phono3py's mesh samples poorly, gives 11% of the conductivity.", "The grains' walls are taken to scatter every phonon. The conductivity in grains includes 0.19 W/(m K) of tunnelling, which was calculated again with the walls' scattering added to the modes' widths. The values by axis within one grain include tunnelling.", "Tunnelling isn't calculated again for the mean values without four-phonon scattering and with one isotope of each element, but is held at 0.19 W/(m K).", "By the fitted force constants, the lowest optical mode at Γ is 48 cm⁻¹, moving the atoms mostly along b, with 69% of its kinetic energy on Ba (48% on Ba2 and 20% on Ba1), 17% on Sn and 15% on S; and the lowest mode of the waves that double the cell, at q = (0, 0, 1/2), is 28 cm⁻¹, moving the atoms mostly along b, with 51% of its kinetic energy on Ba (30% on Ba2 and 22% on Ba1), 24% on S and 21% on Sn. Under 40 cm⁻¹ the fit can be off by tens of cm⁻¹, and can hide a weak instability. A mode can be low because its atoms are heavy, so these shares needn't show which atom is held most loosely.", "At 300 K its phonons are strongly damped. Heat then also shifts their frequencies, which is left out, and can change the value by a third or more.", "A separate calculation of its harmonic spectrum, by frozen waves, found no imaginary mode at its own wavevectors.", "The remaining notes are on the crystal's structure and ground state.", "At its size, the gap in r²SCAN+rVV10 is typically 20 to 40% too narrow, by our tests, and can be under half the real one."]}, "run_times": {"this_property": ["Drawing of randomly displaced supercells: 2 s on 4 vCPUs (Intel Xeon).", "r²SCAN+rVV10 single point, 82 runs: from 11 s (72 atoms, 4 k-points) to 40 s (90 atoms, 2×2×2 k-mesh) on 16 vCPUs, summing to 24 min.", "r²SCAN DFPT permittivity and Born charges with their ground state (18 atoms, 80 k-points, 270-point k-mesh for the density and further k-points of its own for the field's response): 2.6 min on 16 vCPUs (AMD EPYC).", "phono3py and FourPhonon, phonon Boltzmann transport with three-phonon scattering and randomly sampled four-phonon processes, after a fit of force constants to given forces (18 atoms, 390 three-phonon q-points): 5.3 min on 16 vCPUs (Intel Xeon).", "Together these used 8.6 vCPU-hours."]}}